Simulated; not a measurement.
{"formula": "KMnCl4", "space_group": "C2/c", "property": "altermagnetism and spin splitting", "method": {"name": "r²SCAN+U+rVV10 (U = 1.7 eV on Mn)", "program": "dft", "known_error": "Its classing of a given order agreed with a second analysis for all 137 antiferromagnets in our tests, so it is as sure as the calculated order and structure."}, "notes": ["The remaining notes are on the crystal's structure and ground state.", "In our tests on five chlorides and bromides, the gap in r²SCAN with a U was up to 1.5 eV too narrow.", "r²SCAN+U+rVV10 can choose the wrong magnetic order, or give one to a crystal that really has none."], "caution": "The crystal's structure or ground state is in some doubt; see the notes after the results.", "structure": {"cell": {"a": 6.544, "b": 16.167, "c": 6.475, "beta": 89.34}, "sites": [["K", "4e", 0, 0.1766, 0.25], ["Mn", "4e", 0, 0.4424, 0.25], ["Cl", "8f", 0.2046, 0.4568, 0.597], ["Cl", "8f", 0.2271, 0.3424, 0.151]], "relaxed_in": "r²SCAN+U+rVV10 (U = 1.7 eV on Mn)", "starting_structure": "a calculated one from the Alexandria database"}, "values": {"is_altermagnet": false, "largest_spin_moment_within_a_sphere_μB": 3.75}, "ground_state": {"method": "r²SCAN+U+rVV10", "program": "dft", "energy_above_hull_meV_per_atom": 52, "magnetic_order": "antiferromagnetic"}, "notes_on_the_results": {"notes": ["In the calculated order, spins are opposed in all of the Mn–Mn pairs at 3.74 Å. The real crystal's pattern can be another.", "It isn't an altermagnet, since a translation takes one spin's atoms to the other's, which makes the two spins' bands the same at every k-point. None of the orders that were searched is one.", "The remaining notes are on the crystal's structure and ground state.", "The crystal's relaxation moved far from the starting structure."]}}